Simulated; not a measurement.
{"formula": "Zr3Co8Ir", "space_group": "R3m", "property": "orbital make-up of the electronic states", "method": {"name": "r²SCAN, with Löwdin's projections of the states", "program": "our DFT code", "known_error": "In our tests on 61 crystals, our DFT code and VASP agreed within 0.05 eV on a centre and 1 point on a share nine times in ten, but another choice of orbitals often changes a share by 10 to 60% of itself, and typically moves a centre by 0.1 eV, or by 0.3 for an early metal's d and 0.7 for a metal's p."}, "notes": ["Our DFT code projects the states on free atoms' orbitals, made orthogonal by Löwdin's method, and our own script averages over energy, so counts and shares are approximate.", "A shell's centre is the mean energy of the middle 80% of its filled states, over all its element's atoms, and its marks are the means around their 10% and 90% points. Its count includes its share of the bonds, so a formally empty shell has one too.", "Energies are from the Fermi level, and states are counted down to −12 eV, or −17 for Zr 4d. A shell may have gaps between its marks, so its centre is a mean and needn't be a level. Weight in a distant band can pull a mark far out, and the centre too.", "Densities of states are of both spins, and are converged to about 5%, except beside narrow peaks and in dips. Those at the Fermi level are averaged over about 0.1 eV, so beside a steep edge they take in its tail.", "The rest of the states lies in shells that aren't named, such as most elements' outer s, or in no orbital, as between the atoms. Most metals' empty p shells aren't projected on, so their neighbours' counts and shares take in part of that weight.", "These states are calculated without spin–orbit coupling, which would split Ir 5d.", "The remaining notes are on the crystal's structure and ground state.", "r²SCAN puts the magnetic metals Cr, Fe and Co too low in energy beside many of their compounds, so one that has been made can seem unstable, most of all where that element is among its competing phases.", "r²SCAN can give a metal moments that are too large, or that the real one lacks, and can choose the wrong order."], "values": {"filled_shells": {"Zr 4d": {"electrons_per_atom": 3.2, "centre_eV": -2.74, "lower_mark_eV": -5.1, "upper_mark_eV": -0.5}, "Co 3d": {"electrons_per_atom": 7.8, "centre_eV": -2.68, "lower_mark_eV": -4.5, "upper_mark_eV": -0.9}, "Ir 5d": {"electrons_per_atom": 8.1, "centre_eV": -2.87, "lower_mark_eV": -4.9, "upper_mark_eV": -0.9}}, "states_at_the_fermi_level_per_eV_per_atom": 0.72, "mean_states_per_eV_per_atom_in_ranges_from_the_fermi_level": {"−1.5 to 0 eV": 0.93, "−0.3 to 0 eV": 0.95, "0 to 0.3 eV": 0.99, "0 to 1.5 eV": 1.07}, "shares_at_the_fermi_level_percent": {"Co 3d": 64, "Zr 4d": 20, "Ir 5d": 5, "the rest": 11}, "states_at_the_fermi_level_per_eV_per_atom_of_its_element": {"Zr 4d": 0.58, "Co 3d": 0.68, "Ir 5d": 0.45}}, "structure": {"cell": {"a": 4.859, "c": 23.711}, "sites": [["Zr", "3a", 0, 0, 0], ["Zr", "3a", 0, 0, 0.1312], ["Zr", "3a", 0, 0, 0.5161], ["Co", "3a", 0, 0, 0.3209], ["Co", "3a", 0, 0, 0.8188], ["Co", "9b", 0.167, 0.833, 0.4022], ["Co", "9b", 0.1685, 0.8315, 0.9035], ["Ir", "3a", 0, 0, 0.635]], "relaxed_in": "r²SCAN", "starting_structure": "a calculated one from the Alexandria database"}, "ground_state": {"method": "r²SCAN", "program": "our DFT code", "energy_above_hull_meV_per_atom": 72, "magnetic_order": "ferromagnetic"}, "notes_on_the_results": {"notes": ["Within 1.5 eV of the Fermi level the density of states, per eV and atom and averaged over about 0.1 eV, is highest (1.44) at +0.65 eV. Within 1.5 eV of the Fermi level it is lowest (0.71) at −0.65 eV."]}, "run_times": {"this_property": ["Our DFT code, r²SCAN single point with density of states (12 atoms, 9×9×9 k-mesh, 16×16×16 k-mesh for the density of states, spin-polarised): 5.2 min on 16 vCPUs (Intel Xeon)."]}}